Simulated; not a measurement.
{"formula": "NbRhGe", "space_group": "F-43m", "property": "Seebeck coefficient against doping and temperature", "of": {"carriers": "electrons"}, "method": {"name": "Boltzmann equation at a constant relaxation time, on HSE06's bands with spin–orbit coupling, as our own script fitted them to its levels and r²SCAN's", "program": "The DFT code and BoltzTraP2 26.3.1", "known_error": "In our tests on 16 doped crystals with gaps under 1 eV in r²SCAN, it missed 66 measured coefficients by 20 μV/K in the median, and nine in ten by under 70."}, "notes": ["BoltzTraP2 interpolated the bands from 224 k-points that symmetry leaves distinct, and misses further points near the edges by about 3 meV.", "In an intermetallic compound of a transition metal, HSE06 can make the gap far too wide.", "Each mass is that of one parabolic band with as many electrons and the same conductivity or Seebeck coefficient.", "While one sign of carrier conducts, the coefficient depends on how the relaxation time changes with energy, and not on its length. The second set of values has scattering in proportion to the density of states, which in doped crystals missed measurements by more, nearly always falling short, and sometimes had the wrong sign.", "The highest power factor is sought among the dopings of 10¹⁷ to 10²¹ per cm³ that give the coefficient the carriers' own sign, and leave the Fermi level within 0.5 eV of the gap.", "Doping only moves the Fermi level in the static crystal's bands, which is crude at 10²¹ per cm³. Phonon drag and polarons are left out, and whether the crystal can be so doped or so heated isn't calculated.", "The remaining notes are on the crystal's structure and ground state.", "In an intermetallic compound, boride, carbide or silicide of a transition metal, the gap in r²SCAN can be too wide as well as too narrow."], "caution": "The crystal's structure or ground state is in some doubt; see the notes after the results.", "structure": {"cell": {"a": 5.94}, "sites": [["Nb", "4a", 0, 0, 0], ["Rh", "4c", 0.25, 0.25, 0.25], ["Ge", "4b", 0.5, 0.5, 0.5]], "relaxed_in": "r²SCAN", "starting_structure": "a guess, made by putting other elements into a known structure and scaling its cell"}, "values": {"net_doping_per_cm3": [1e+18, 1e+19, 1e+20, 1e+21], "seebeck_coefficient_microvolt_per_K": {"300 K": [-429, -237, -84, -23], "600 K": [-523, -327, -150, -48], "900 K": [-582, -386, -201, -81]}, "seebeck_coefficient_with_scattering_by_density_of_states_microvolt_per_K": {"300 K": [-375, -187, -47, 2], "600 K": [-464, -269, -96, 4], "900 K": [-517, -320, -135, -2]}, "conductivity_over_relaxation_time_1e18_per_ohm_m_s": {"300 K": [0.11, 1.1, 9.7, 61], "600 K": [0.099, 0.98, 9.1, 59], "900 K": [0.088, 0.87, 8.2, 54]}, "undoped_seebeck_coefficient_microvolt_per_K": {"900 K": -299}, "undoped_seebeck_coefficient_with_scattering_by_density_of_states_microvolt_per_K": {"900 K": -716}, "undoped_conductivity_over_relaxation_time_1e18_per_ohm_m_s": {"900 K": 0.0051}, "undoped_carriers_of_each_sign_per_cm3": {"900 K": 4.1e+16}, "fermi_level_above_the_conduction_band_bottom_eV": {"300 K": [-0.06, 0.0, 0.12, 0.43], "600 K": [-0.19, -0.06, 0.09, 0.42], "900 K": [-0.33, -0.15, 0.05, 0.38]}, "conductivity_mass_in_electron_masses": {"300 K": [0.26, 0.26, 0.29, 0.46], "600 K": [0.29, 0.29, 0.31, 0.48], "900 K": [0.32, 0.32, 0.34, 0.53]}, "seebeck_mass_in_electron_masses": {"300 K": [0.61, 0.61, 0.63, 0.75], "600 K": [0.63, 0.63, 0.65, 0.81], "900 K": [0.67, 0.67, 0.69, 0.94]}, "highest_power_factor_over_relaxation_time_1e10_W_per_m_K2_s": {"300 K": 7.6, "600 K": 20, "900 K": 37}, "doping_at_that_power_factor_per_cm3": {"300 K": 4e+19, "600 K": 1e+20, "900 K": 3e+20}, "seebeck_coefficient_at_that_power_factor_microvolt_per_K": {"300 K": -135, "600 K": -135, "900 K": -133}, "gap_of_these_bands_eV": 1.33}, "ground_state": {"method": "r²SCAN", "program": "dft", "energy_above_hull_meV_per_atom": 7, "magnetic_order": "none"}, "notes_on_the_results": {"notes": ["The bands are r²SCAN's, corrected by a fit to HSE06's own levels at 58 k-points. Near the edges the fit misses a point that is left out of it by about 4 meV, on average.", "The bands have a gap of 1.33 eV, against a gap of 0.88 eV in r²SCAN with spin–orbit coupling.", "Within 0.3 eV of their bottom, the conduction bands have minima at X (3 valleys). Valleys with a barrier of under 15 meV between them count as one.", "The undoped values hang on the gap, and the coefficient above all on the assumption that electrons and holes have the same relaxation time. At 900 K they hold only for a perfect crystal, since a real one's defects can outnumber so few carriers. At 300 and 600 K the gap is too wide for the sums to give them.", "The remaining notes are on the crystal's structure and ground state.", "The crystal lies 7 meV per atom above another structure of this formula, one from the Materials Project in space group Pnma."]}, "run_times": {"this_property": ["r²SCAN+SOC single point with band energies, 5 runs (3 atoms, 6×6×6 k-mesh): from 5 s (bands at 7 k-points) to 19 s (bands at 145 k-points) on 4 vCPUs (AMD EPYC), summing to 51 s.", "Gaussian-process model of a hybrid's correction to the bands, 3 runs: 1 to 2 s each on 4 vCPUs (AMD EPYC), summing to 5 s.", "HSE06+SOC single point with band energies, 2 runs (3 atoms, 5×5×5 k-mesh, light settings): 46 s (bands at 20 k-points) and 48 s (bands at 28 k-points) on 16 vCPUs (Intel Xeon).", "BoltzTraP2, band interpolation and Boltzmann transport (3 atoms, 10 bands, 224 irreducible k-points): 25 s on 4 vCPUs (AMD EPYC).", "BoltzTraP2, band interpolation and search for valleys (3 atoms, 10 bands, 224 irreducible k-points): 34 s on 4 vCPUs (AMD EPYC).", "Together these used 33 vCPU-minutes."]}}